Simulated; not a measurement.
{"formula": "Fr2RbVF6", "space_group": "R-3m", "property": "refractive index and optical absorption", "method": {"name": "r²SCAN+U by independent particles, moved to HSE06's gap, without excitons, local fields, phonons or spin–orbit coupling", "program": "dft", "known_error": "We have no test on magnets, and in our tests on 54 other crystals with direct gaps over 1.2 eV, it missed the refractive index measured below the gap by 3% on average."}, "notes": ["In a magnet one shift for all transitions is crude, and those within an ion's own shell, which colour many such crystals, are missing.", "The onsets share the error of HSE06's gap. In our tests on 44 magnetic insulators of 3d metals, HSE06 missed the measured gap, mostly an edge of absorption, by 0.7 eV on average, and was usually too wide.", "Coordinates of k are in the reciprocal axes of the conventional cell.", "The remaining notes are on the crystal's structure and ground state.", "Nearly all the compounds of Fr from which the hull is built are copies of like elements' compounds, so a missing competing phase is likelier than usual.", "In our tests on five chlorides and bromides, the gap in r²SCAN with a U was up to 1.5 eV too narrow. We have tested no fluoride, whose gap may be several eV too narrow.", "r²SCAN+U can choose the wrong magnetic order, or give one to a crystal that really has none.", "With a U, an order of the d orbitals can distort a crystal far more than it really does."], "caution": "The crystal's structure or ground state is in some doubt; see the notes after the results.", "values": {"refractive_index_at_long_wavelengths": 1.54, "electronic_permittivity": 2.37, "refractive_index_at_589_nm": 1.55, "abbe_number": 82, "onset_of_direct_absorption_at_1_per_μm_eV": 7.28, "onset_above_band_gap_eV": 3.58, "onset_of_direct_absorption_at_10_per_μm_eV": 7.49, "direct_absorption_at_589_nm_per_μm": 0, "efficiency_of_an_ideal_solar_cell_0.5_μm_thick_by_direct_absorption_percent": 0.1}, "structure": {"cell": {"a": 6.57, "c": 16.194}, "sites": [["Fr", "6c", 0, 0, 0.2492], ["Rb", "3a", 0, 0, 0], ["V", "3b", 0, 0, 0.5], ["F", "18h", 0.14, 0.86, 0.5697]], "relaxed_in": "r²SCAN+U (U = 1 eV on V)", "starting_structure": "a guess, made by putting other elements into another crystal's structure, with its cell estimated from like compounds, by learned potentials and a fit to DFT's volumes"}, "ground_state": {"method": "r²SCAN+U", "program": "dft", "energy_above_hull_meV_per_atom": 0, "magnetic_order": "ferromagnetic", "kind_of_order_is_decided_in_this_method": false}, "notes_on_the_results": {"notes": ["Every transition is moved up by 1.81 eV, which makes the least direct gap 3.72 eV, as in HSE06. That is also its band gap, to within 0.02 eV.", "The transition across r²SCAN+U's least direct gap, at the zone-boundary point k = (0, 0.5, 1), is forbidden or nearly so: its Kane energy 2|p|²/m is under 0.01 eV. No transition at that point up to 3.0 eV higher has a mean Kane energy of 1 eV.", "Direct absorption that is under 1 per μm, but can still matter in a thick piece, begins at the least direct gap of 3.72 eV.", "The polarisations' onsets lie close together: their spread, from where one reaches 1 per μm to where all do, is 0.01 eV.", "Up to 11 eV, the mean ε₂, smoothed by 0.1 eV, has peaks of 0.71 at 7.8 eV, 0.62 at 9.0 eV, 1.6 at 10.2 eV and 2.9 at 10.8 eV.", "The remaining notes are on the crystal's structure and ground state.", "The crystal's structure is within 0.1 Å of space group Fm-3m.", "The crystal's relaxation began in space group R-3 with 10 atoms in the primitive cell, and ended within 0.03 Å of the higher symmetry of space group R-3m.", "The magnetic order is undecided, since the lowest states are too close to rank with confidence."]}, "run_times": {"this_property": ["HSE06 single point with band energies (10 atoms, 60 k-points, bands at 6 k-points, spin-polarised): 75 s on 32 vCPUs (Intel Xeon).", "r²SCAN+U single point with independent-particle optics, 2 runs (10 atoms, 6×6×6 k-mesh, spin-polarised): 45 s (1 k-point for the optics, 22 empty bands) and 8.3 min (45 empty bands, k·p interpolation between the k-points) on 16 vCPUs (AMD EPYC).", "Together these used 3.1 vCPU-hours."]}}